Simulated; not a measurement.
{"material": "amorphous MgSiO₃ on Si", "family": "amorphous insulators on silicon, germanium and other cubic channels", "design": {"channel": "Si", "host": "Mg", "guest": "Si", "share": 0.5, "nitrogen": 0}, "what": "one periodic stack of amorphous MgSiO₃ and Si(001), with two interfaces", "formula": "Mg27O97Si115", "method": "A stack is periodic, with two abrupt interfaces on Si(001), and has no native oxide, interlayer, hydrogen or fixed charge. The insulator has just enough extra anions to take the electrons of the faces' cut bonds. The insulator was melted and quenched between the faces by the learned potential PET-MAD, with every mass set to 25 u, under restraints that keep the channel whole, its back bonds free of anions, the anions apart and the film unpolarised. Then r²SCAN relaxed it for up to about eight steps at one k-point, with the channel's inner planes held, and lined up the two sides by the potentials at their atoms. The insulator's edges are medians over 6 cells of the glass alone, which PET-MAD quenched and r²SCAN relaxed. They are from PBE0 with 1/ε∞ of exact exchange, in one snapshot of PET-MAD's zero-point and 300 K vibrations. The channel's edges are HSE06's at r²SCAN's lattice, with the valence edge raised as spin–orbit coupling raises r²SCAN's. The code is our DFT code, but for the channel's lattice and spin–orbit shift and the glass's ε∞, which are VASP's.", "check_against_measurements": {"summary": "This method failed its check, against internal photoemission from one group on 12 channels and photoemission from seven groups on silicon. Between channels, a change in the insulator's conduction edge over the channel's valence edge was 0.68 eV off (root mean square), where 0.5 was allowed and predicting no change gives 0.70. A change of insulator was 0.69 eV off for electrons, against 0.64, and 0.87 for holes, against 0.92. Without silica, both were about twice as far off as predicting no change. Against internal photoemission, the conduction edges of insulators other than silica lay 0.5 eV too low on silicon, on average, and 0.5 eV too high on germanium. Barriers for holes were 0.7 eV too high on average, and Al₂O₃'s and HfO₂'s on silicon 0.9 to 2.3 eV too high. Nine of the alloy channels weren't compared, SiGe among them. The channel's gap, which the barrier for electrons subtracts, is unchecked, as are the density, the permittivity and the bonds.", "properties": {}}, "caveats": ["The potential feels no long-range field, and it sets where the ions near the interface end up, and so the interface's dipole. Melting eight pairs again in r²SCAN moved their mean barriers by up to 0.7 eV, and the standard errors leave that out.", "A stack has a gap if r²SCAN gives it over 0.3 eV at its one k-point. The others are averaged in, and the mean is unsound if they are the majority.", "By our own rule, a cell is partly crystallised if its cations' strongest Bragg peak is over half a perfect crystal's. Glassy ones have 0.15 to 0.4 of it, and some lie between.", "The hybrid's gaps of these glasses can miss those of real films by about 2 eV either way. Silica's is 9.9 eV against a measured 8.9 (Afanas'ev and Stesmans, 2000)."], "against_photoemission": "This very pair wasn't compared. In the check's Si₀.₆Hf₀.₄O₂ on Si, the insulator's conduction edge over the channel's valence edge is 0.28 eV above one group's measured value, and the barrier for holes is 1.22 eV above one group's measured value. In the check's MgO on Si, the insulator's conduction edge over the channel's valence edge is 0.80 eV below one group's measured value, and the barrier for holes is 0.31 eV above what follows from that group's gap of the insulator. In the check's SiO₂ on Si, the insulator's conduction edge over the channel's valence edge is 0.11 eV below the median of 3 series of measurements (whose values span 0.2 eV), and the barrier for holes is 1.13 eV above the median of 5 series of measurements (whose values span 0.5 eV). This design may miss by another amount.", "this_stack": {"electron_barrier_ev": 2.025, "hole_barrier_ev": 4.719, "r2scan_gap_at_one_k_point_ev": 1.06}, "mean_of_all_stacks": {"electron_barrier_ev": 2.163, "hole_barrier_ev": 4.581, "percent_with_a_gap": 90.0}, "partly_crystallised": false, "strongest_bragg_peak_of_the_cations": 0.171, "mean_atom_of_the_channel_faces": {"bonds_to_insulator_anions": 2.062, "bonds_to_insulator_cations": 0.25, "bonds_along_the_face": 0.0, "share_with_under_four_bonds": 0.0}, "largest_force_left_ev_angstrom": 0.061, "quench_ps": 14.4, "structure_from_learned_potential": {"lattice_angstrom": [[10.88, 0.0, 0.0], [0.0, 10.88, 0.0], [0.0, 0.0, 31.124]], "sites_fractional": [["Si", 0.0293, 0.0155, 0.4405], ["Si", 0.2272, 0.2401, 0.44], ["Si", 0.9726, 0.4919, 0.4351], ["Si", 0.2795, 0.7783, 0.4399], ["Si", 0.4706, 0.9965, 0.4485], ["Si", 0.7687, 0.2835, 0.4401], ["Si", 0.5223, 0.5151, 0.4381], ["Si", 0.7171, 0.7329, 0.4328], ["Si", 0.1159, 0.375, 0.3954], ["Si", 0.3746, 0.1292, 0.3964], ["Si", 0.1353, 0.8799, 0.3947], ["Si", 0.3745, 0.6245, 0.3974], ["Si", 0.6286, 0.3785, 0.392], ["Si", 0.8761, 0.1259, 0.4001], ["Si", 0.6072, 0.8787, 0.3927], ["Si", 0.8703, 0.6325, 0.3916], ["Si", 0.996, 0.2466, 0.351], ["Si", 0.2547, 0.0047, 0.3498], ["Si", 0.0045, 0.7547, 0.3508], ["Si", 0.2488, 0.4992, 0.3524], ["Si", 0.5007, 0.2501, 0.3508], ["Si", 0.7488, 0.999, 0.353], ["Si", 0.4955, 0.7465, 0.3491], ["Si", 0.7518, 0.5024, 0.348], ["Si", 0.125, 0.125, 0.3059], ["Si", 0.375, 0.375, 0.3059], ["Si", 0.125, 0.625, 0.3059], ["Si", 0.375, 0.875, 0.3059], ["Si", 0.625, 0.125, 0.3059], ["Si", 0.875, 0.375, 0.3059], ["Si", 0.625, 0.625, 0.3059], ["Si", 0.875, 0.875, 0.3059], ["Si", 0.0, 0.0, 0.2622], ["Si", 0.25, 0.25, 0.2622], ["Si", 0.0, 0.5, 0.2622], ["Si", 0.25, 0.75, 0.2622], ["Si", 0.5, 0.0, 0.2622], ["Si", 0.75, 0.25, 0.2622], ["Si", 0.5, 0.5, 0.2622], ["Si", 0.75, 0.75, 0.2622], ["Si", 0.125, 0.375, 0.2185], ["Si", 0.375, 0.125, 0.2185], ["Si", 0.125, 0.875, 0.2185], ["Si", 0.375, 0.625, 0.2185], ["Si", 0.625, 0.375, 0.2185], ["Si", 0.875, 0.125, 0.2185], ["Si", 0.625, 0.875, 0.2185], ["Si", 0.875, 0.625, 0.2185], ["Si", 0.0, 0.25, 0.1748], ["Si", 0.25, 0.0, 0.1748], ["Si", 0.0, 0.75, 0.1748], ["Si", 0.25, 0.5, 0.1748], ["Si", 0.5, 0.25, 0.1748], ["Si", 0.75, 0.0, 0.1748], ["Si", 0.5, 0.75, 0.1748], ["Si", 0.75, 0.5, 0.1748], ["Si", 0.125, 0.125, 0.1311], ["Si", 0.375, 0.375, 0.1311], ["Si", 0.125, 0.625, 0.1311], ["Si", 0.375, 0.875, 0.1311], ["Si", 0.625, 0.125, 0.1311], ["Si", 0.875, 0.375, 0.1311], ["Si", 0.625, 0.625, 0.1311], ["Si", 0.875, 0.875, 0.1311], ["Si", 0.0004, 0.0002, 0.0851], ["Si", 0.2531, 0.2462, 0.0874], ["Si", 0.9949, 0.5055, 0.089], ["Si", 0.2473, 0.7521, 0.0888], ["Si", 0.5054, 0.9968, 0.0853], ["Si", 0.75, 0.2488, 0.0878], ["Si", 0.5026, 0.4998, 0.086], ["Si", 0.7482, 0.7526, 0.0841], ["Si", 0.1198, 0.3748, 0.0496], ["Si", 0.3839, 0.1281, 0.0422], ["Si", 0.1285, 0.8731, 0.0416], ["Si", 0.3724, 0.6298, 0.0459], ["Si", 0.63, 0.3716, 0.0423], ["Si", 0.8674, 0.1225, 0.0421], ["Si", 0.6281, 0.8756, 0.036], ["Si", 0.8825, 0.6323, 0.0412], ["Si", 0.9807, 0.2713, 0.0054], ["Si", 0.2762, 0.9827, 0.0012], ["Si", 0.0332, 0.7288, 0.9943], ["Si", 0.2281, 0.5124, 0.0077], ["Si", 0.5263, 0.2318, 0.9958], ["Si", 0.7388, 0.0227, 0.9894], ["Si", 0.4711, 0.7643, 0.9973], ["Si", 0.7786, 0.4805, 0.0022], ["Mg", 0.3083, 0.7073, 0.6777], ["Mg", 0.7752, 0.6557, 0.7486], ["O", 0.7349, 0.6572, 0.6199], ["Mg", 0.5638, 0.2141, 0.9017], ["O", 0.9163, 0.7705, 0.7639], ["O", 0.1794, 0.3598, 0.5696], ["Si", 0.0, 0.2083, 0.7718], ["O", 0.3023, 0.5443, 0.6473], ["Mg", 0.8212, 0.4945, 0.6022], ["Mg", 0.5242, 0.8966, 0.5255], ["Si", 0.8779, 0.624, 0.8407], ["O", 0.4527, 0.2711, 0.8449], ["O", 0.0532, 0.0652, 0.8947], ["O", 0.7561, 0.6405, 0.8124], ["O", 0.7384, 0.1555, 0.8618], ["O", 0.9803, 0.9395, 0.4831], ["O", 0.4966, 0.4424, 0.4831], ["O", 0.6848, 0.5226, 0.5586], ["Mg", 0.384, 0.9391, 0.9121], ["Si", 0.0155, 0.6072, 0.5242], ["Si", 0.78, 0.2978, 0.8573], ["O", 0.0735, 0.9175, 0.6992], ["Si", 0.4257, 0.4915, 0.6259], ["Si", 0.3148, 0.776, 0.8552], ["O", 0.9147, 0.7923, 0.6496], ["O", 0.8631, 0.3994, 0.4547], ["Si", 0.2593, 0.7053, 0.5339], ["Mg", 0.0832, 0.3438, 0.8409], ["O", 0.1273, 0.7063, 0.6708], ["Si", 0.3738, 0.3986, 0.8403], ["Mg", 0.1562, 0.0276, 0.8381], ["Mg", 0.2566, 0.1172, 0.5118], ["O", 0.3674, 0.0896, 0.713], ["Si", 0.8778, 0.8536, 0.507], ["Si", 0.3891, 0.764, 0.756], ["O", 0.2435, 0.3862, 0.8167], ["O", 0.1964, 0.1799, 0.6548], ["O", 0.6995, 0.2659, 0.4871], ["Si", 0.0572, 0.8349, 0.6574], ["O", 0.5553, 0.1017, 0.8004], ["O", 0.6802, 0.0026, 0.7379], ["Si", 0.4393, 0.119, 0.8324], ["Mg", 0.348, 0.4265, 0.5259], ["O", 0.7106, 0.3602, 0.9011], ["Si", 0.5349, 0.411, 0.7182], ["Mg", 0.1987, 0.0, 0.7398], ["Mg", 0.4377, 0.6212, 0.9035], ["O", 0.627, 0.5006, 0.7445], ["O", 0.7085, 0.7786, 0.6965], ["O", 0.6024, 0.7601, 0.5514], ["O", 0.0442, 0.2138, 0.9621], ["O", 0.956, 0.4851, 0.5474], ["O", 0.399, 0.375, 0.7352], ["O", 0.7214, 0.5372, 0.9579], ["Mg", 0.125, 0.522, 0.6649], ["O", 0.6097, 0.0339, 0.5592], ["O", 0.6276, 0.1246, 0.9813], ["O", 0.379, 0.8846, 0.9785], ["Si", 0.004, 0.5015, 0.7668], ["O", 0.9439, 0.2171, 0.6627], ["O", 0.3817, 0.6336, 0.7313], ["O", 0.8436, 0.5595, 0.888], ["O", 0.4156, 0.3768, 0.5925], ["O", 0.1334, 0.6434, 0.5531], ["O", 0.2733, 0.4292, 0.9673], ["Si", 0.7055, 0.512, 0.9073], ["Mg", 0.9488, 0.416, 0.9193], ["O", 0.4664, 0.0687, 0.8811], ["Si", 0.2412, 0.9384, 0.5945], ["O", 0.7078, 0.8937, 0.6214], ["O", 0.113, 0.4388, 0.9012], ["O", 0.03, 0.3561, 0.7739], ["O", 0.3601, 0.6031, 0.5321], ["O", 0.609, 0.9869, 0.4695], ["Mg", 0.1001, 0.7589, 0.895], ["O", 0.2461, 0.6612, 0.8774], ["O", 0.532, 0.8128, 0.7534], ["O", 0.1371, 0.1161, 0.4595], ["O", 0.5241, 0.9359, 0.6798], ["O", 0.1303, 0.6131, 0.9891], ["O", 0.6145, 0.2794, 0.7146], ["Si", 0.4146, 0.0316, 0.6661], ["O", 0.2249, 0.0391, 0.955], ["O", 0.1362, 0.3645, 0.695], ["O", 0.0632, 0.1641, 0.8147], ["O", 0.502, 0.6104, 0.6092], ["O", 0.802, 0.9967, 0.9446], ["O", 0.2478, 0.0718, 0.5716], ["Mg", 0.5403, 0.128, 0.7406], ["O", 0.2136, 0.7512, 0.486], ["O", 0.1227, 0.5784, 0.7504], ["O", 0.2966, 0.833, 0.561], ["O", 0.6385, 0.6117, 0.4537], ["Mg", 0.6692, 0.4463, 0.5036], ["O", 0.29, 0.8419, 0.7278], ["O", 0.5963, 0.563, 0.8801], ["O", 0.3586, 0.4409, 0.8913], ["O", 0.8622, 0.9589, 0.8251], ["Si", 0.6143, 0.8866, 0.7178], ["O", 0.9792, 0.5347, 0.8182], ["Si", 0.9514, 0.8552, 0.8052], ["O", 0.8534, 0.1953, 0.7664], ["O", 0.8273, 0.9343, 0.5467], ["O", 0.4822, 0.2832, 0.951], ["Mg", 0.739, 0.0694, 0.7981], ["O", 0.9224, 0.314, 0.8688], ["O", 0.2287, 0.2385, 0.9102], ["Mg", 0.2873, 0.2346, 0.6031], ["Mg", 0.5922, 0.2735, 0.6441], ["Mg", 0.7648, 0.3573, 0.7537], ["Mg", 0.2998, 0.5058, 0.7682], ["O", 0.4432, 0.7945, 0.8795], ["Mg", 0.616, 0.5234, 0.8153], ["Si", 0.7692, 0.7825, 0.6469], ["O", 0.518, 0.4346, 0.665], ["Si", 0.0402, 0.3929, 0.5801], ["Si", 0.7339, 0.9892, 0.5823], ["O", 0.3342, 0.7588, 0.8038], ["O", 0.3274, 0.9372, 0.6382], ["Si", 0.6215, 0.6437, 0.5799], ["O", 0.3128, 0.0772, 0.8105], ["O", 0.7981, 0.1022, 0.6076], ["O", 0.1076, 0.893, 0.612], ["O", 0.8907, 0.3829, 0.9816], ["O", 0.2743, 0.2878, 0.4869], ["O", 0.4948, 0.6763, 0.9585], ["Mg", 0.0954, 0.7658, 0.74], ["O", 0.0016, 0.4663, 0.6239], ["O", 0.7554, 0.3312, 0.6244], ["Si", 0.8638, 0.2298, 0.6187], ["O", 0.2284, 0.8912, 0.8726], ["O", 0.9282, 0.7256, 0.5272], ["O", 0.9586, 0.753, 0.8484], ["O", 0.9561, 0.2671, 0.5798], ["Si", 0.2414, 0.3884, 0.9189], ["O", 0.0898, 0.9035, 0.7924], ["O", 0.7264, 0.3723, 0.8165], ["O", 0.4408, 0.5052, 0.8136], ["O", 0.0087, 0.7747, 0.9469], ["Si", 0.0804, 0.2319, 0.6816], ["Mg", 0.8685, 0.0377, 0.8878], ["Si", 0.1331, 0.1356, 0.9298], ["O", 0.8789, 0.5081, 0.7389], ["Mg", 0.2967, 0.2613, 0.7049], ["O", 0.0411, 0.5612, 0.4756], ["O", 0.4559, 0.1531, 0.6397], ["O", 0.7789, 0.8073, 0.4728], ["Mg", 0.5976, 0.1315, 0.5066], ["O", 0.3973, 0.8633, 0.4565], ["O", 0.0843, 0.1578, 0.7296], ["O", 0.4202, 0.0654, 0.4953]]}, "structure_after_r2scan": {"lattice_angstrom": [[10.88, 0.0, 0.0], [0.0, 10.88, 0.0], [0.0, 0.0, 31.124]], "sites_fractional": [["Si", 0.0275, 0.0165, 0.439], ["Si", 0.2247, 0.24, 0.439], ["Si", 0.9736, 0.4948, 0.4334], ["Si", 0.283, 0.7829, 0.4395], ["Si", 0.4816, 0.9954, 0.4446], ["Si", 0.7684, 0.2891, 0.4395], ["Si", 0.5192, 0.5174, 0.4358], ["Si", 0.7151, 0.7339, 0.4311], ["Si", 0.1153, 0.3763, 0.3947], ["Si", 0.3746, 0.1321, 0.3972], ["Si", 0.1357, 0.8814, 0.3943], ["Si", 0.3715, 0.627, 0.3964], ["Si", 0.6275, 0.38, 0.3911], ["Si", 0.8731, 0.1272, 0.4002], ["Si", 0.6048, 0.8804, 0.3913], ["Si", 0.8698, 0.635, 0.3909], ["Si", 0.9951, 0.2463, 0.3508], ["Si", 0.2563, 0.0065, 0.3498], ["Si", 0.0055, 0.7554, 0.3502], ["Si", 0.2486, 0.499, 0.3516], ["Si", 0.4999, 0.25, 0.3504], ["Si", 0.7488, 0.9983, 0.3521], ["Si", 0.4958, 0.7463, 0.3483], ["Si", 0.7522, 0.5029, 0.3475], ["Si", 0.125, 0.125, 0.3059], ["Si", 0.375, 0.375, 0.3059], ["Si", 0.125, 0.625, 0.3059], ["Si", 0.375, 0.875, 0.3059], ["Si", 0.625, 0.125, 0.3059], ["Si", 0.875, 0.375, 0.3059], ["Si", 0.625, 0.625, 0.3059], ["Si", 0.875, 0.875, 0.3059], ["Si", 0.0, 0.0, 0.2622], ["Si", 0.25, 0.25, 0.2622], ["Si", 0.0, 0.5, 0.2622], ["Si", 0.25, 0.75, 0.2622], ["Si", 0.5, 0.0, 0.2622], ["Si", 0.75, 0.25, 0.2622], ["Si", 0.5, 0.5, 0.2622], ["Si", 0.75, 0.75, 0.2622], ["Si", 0.125, 0.375, 0.2185], ["Si", 0.375, 0.125, 0.2185], ["Si", 0.125, 0.875, 0.2185], ["Si", 0.375, 0.625, 0.2185], ["Si", 0.625, 0.375, 0.2185], ["Si", 0.875, 0.125, 0.2185], ["Si", 0.625, 0.875, 0.2185], ["Si", 0.875, 0.625, 0.2185], ["Si", 0.0, 0.25, 0.1748], ["Si", 0.25, 0.0, 0.1748], ["Si", 0.0, 0.75, 0.1748], ["Si", 0.25, 0.5, 0.1748], ["Si", 0.5, 0.25, 0.1748], ["Si", 0.75, 0.0, 0.1748], ["Si", 0.5, 0.75, 0.1748], ["Si", 0.75, 0.5, 0.1748], ["Si", 0.125, 0.125, 0.1311], ["Si", 0.375, 0.375, 0.1311], ["Si", 0.125, 0.625, 0.1311], ["Si", 0.375, 0.875, 0.1311], ["Si", 0.625, 0.125, 0.1311], ["Si", 0.875, 0.375, 0.1311], ["Si", 0.625, 0.625, 0.1311], ["Si", 0.875, 0.875, 0.1311], ["Si", 0.0015, 0.9988, 0.0855], ["Si", 0.2538, 0.2452, 0.0876], ["Si", 0.996, 0.504, 0.0887], ["Si", 0.2483, 0.75, 0.0889], ["Si", 0.5059, 0.9959, 0.0851], ["Si", 0.75, 0.2482, 0.0877], ["Si", 0.5024, 0.499, 0.0862], ["Si", 0.7487, 0.7515, 0.0842], ["Si", 0.1211, 0.3725, 0.0491], ["Si", 0.3824, 0.1264, 0.0421], ["Si", 0.1275, 0.8697, 0.042], ["Si", 0.3714, 0.6267, 0.0456], ["Si", 0.6268, 0.3694, 0.042], ["Si", 0.8685, 0.12, 0.0424], ["Si", 0.6277, 0.873, 0.0358], ["Si", 0.8814, 0.6303, 0.0409], ["Si", 0.9797, 0.2695, 0.0059], ["Si", 0.2745, 0.9794, 0.0022], ["Si", 0.0326, 0.726, 0.9946], ["Si", 0.2272, 0.5107, 0.007], ["Si", 0.525, 0.2276, 0.9955], ["Si", 0.739, 0.0207, 0.9906], ["Si", 0.4692, 0.7619, 0.9975], ["Si", 0.7761, 0.4779, 0.003], ["Mg", 0.3076, 0.7141, 0.6781], ["Mg", 0.7703, 0.653, 0.7492], ["O", 0.739, 0.6676, 0.6173], ["Mg", 0.5589, 0.207, 0.8997], ["O", 0.9111, 0.7701, 0.7645], ["O", 0.1855, 0.3718, 0.5688], ["Si", 0.9993, 0.2085, 0.7707], ["O", 0.3048, 0.5511, 0.6468], ["Mg", 0.8223, 0.5022, 0.5992], ["Mg", 0.5299, 0.9106, 0.5232], ["Si", 0.8757, 0.6187, 0.8416], ["O", 0.4455, 0.2655, 0.8416], ["O", 0.0516, 0.0639, 0.8944], ["O", 0.7547, 0.6374, 0.8133], ["O", 0.7318, 0.1521, 0.8611], ["O", 0.9781, 0.9398, 0.4815], ["O", 0.4898, 0.4471, 0.4811], ["O", 0.6832, 0.5327, 0.5568], ["Mg", 0.3858, 0.9338, 0.9117], ["Si", 0.0152, 0.6112, 0.5223], ["Si", 0.7762, 0.294, 0.857], ["O", 0.0763, 0.922, 0.7016], ["Si", 0.431, 0.5022, 0.6266], ["Si", 0.3139, 0.7736, 0.8549], ["O", 0.9156, 0.8028, 0.6501], ["O", 0.8659, 0.4022, 0.4534], ["Si", 0.2589, 0.7094, 0.5341], ["Mg", 0.0795, 0.3448, 0.8397], ["O", 0.1276, 0.7126, 0.6709], ["Si", 0.3701, 0.3953, 0.8385], ["Mg", 0.1525, 0.0246, 0.8386], ["Mg", 0.2601, 0.112, 0.5101], ["O", 0.3656, 0.1003, 0.7115], ["Si", 0.8746, 0.8552, 0.5052], ["Si", 0.3917, 0.7687, 0.7557], ["O", 0.2401, 0.3861, 0.8148], ["O", 0.1928, 0.1893, 0.653], ["O", 0.6972, 0.2767, 0.4864], ["Si", 0.0582, 0.843, 0.6591], ["O", 0.5505, 0.097, 0.7975], ["O", 0.6906, 0.0012, 0.7391], ["Si", 0.4337, 0.1136, 0.829], ["Mg", 0.3391, 0.4317, 0.5221], ["O", 0.7085, 0.3545, 0.9012], ["Si", 0.5382, 0.4162, 0.7179], ["Mg", 0.209, 0.0078, 0.7426], ["Mg", 0.4377, 0.6161, 0.9032], ["O", 0.6261, 0.5083, 0.7453], ["O", 0.7059, 0.7835, 0.6939], ["O", 0.6003, 0.7715, 0.5506], ["O", 0.0376, 0.2186, 0.9599], ["O", 0.9571, 0.4882, 0.5453], ["O", 0.3994, 0.3834, 0.733], ["O", 0.7179, 0.5319, 0.9583], ["Mg", 0.1258, 0.529, 0.6635], ["O", 0.6141, 0.0483, 0.5588], ["O", 0.6263, 0.1199, 0.9827], ["O", 0.3779, 0.8836, 0.9784], ["Si", 0.0028, 0.5022, 0.7665], ["O", 0.94, 0.2305, 0.6625], ["O", 0.3805, 0.6387, 0.731], ["O", 0.8433, 0.5519, 0.8884], ["O", 0.4286, 0.3814, 0.5949], ["O", 0.1311, 0.6483, 0.5519], ["O", 0.2747, 0.4298, 0.9661], ["Si", 0.705, 0.5064, 0.9078], ["Mg", 0.9505, 0.3989, 0.9204], ["O", 0.4597, 0.0635, 0.8779], ["Si", 0.2421, 0.9439, 0.5951], ["O", 0.7088, 0.9036, 0.6203], ["O", 0.1122, 0.4309, 0.9003], ["O", 0.0285, 0.3565, 0.7731], ["O", 0.3584, 0.6054, 0.5336], ["O", 0.6167, 0.9968, 0.4692], ["Mg", 0.0988, 0.7551, 0.8952], ["O", 0.243, 0.6575, 0.8751], ["O", 0.5349, 0.8157, 0.7517], ["O", 0.1359, 0.1157, 0.4583], ["O", 0.5309, 0.9577, 0.6813], ["O", 0.1295, 0.6102, 0.9878], ["O", 0.618, 0.2867, 0.717], ["Si", 0.4151, 0.0422, 0.6653], ["O", 0.2152, 0.0367, 0.9573], ["O", 0.1349, 0.3728, 0.6944], ["O", 0.0651, 0.1621, 0.8128], ["O", 0.5056, 0.621, 0.6093], ["O", 0.8011, 0.9978, 0.9451], ["O", 0.2483, 0.0757, 0.571], ["Mg", 0.5491, 0.1298, 0.7374], ["O", 0.2178, 0.756, 0.486], ["O", 0.1205, 0.5824, 0.7512], ["O", 0.2917, 0.8355, 0.5623], ["O", 0.6358, 0.6127, 0.4524], ["Mg", 0.6634, 0.4574, 0.5017], ["O", 0.2954, 0.8498, 0.7276], ["O", 0.5961, 0.5579, 0.8804], ["O", 0.357, 0.4345, 0.8898], ["O", 0.8595, 0.9557, 0.8266], ["Si", 0.6188, 0.8919, 0.7173], ["O", 0.9769, 0.531, 0.8182], ["Si", 0.9471, 0.8511, 0.8066], ["O", 0.8528, 0.1949, 0.7665], ["O", 0.8247, 0.9356, 0.5448], ["O", 0.4808, 0.2745, 0.9498], ["Mg", 0.7377, 0.0667, 0.7984], ["O", 0.9194, 0.3068, 0.8678], ["O", 0.23, 0.2324, 0.9112], ["Mg", 0.2869, 0.2396, 0.6021], ["Mg", 0.5767, 0.2929, 0.6305], ["Mg", 0.7642, 0.3569, 0.7537], ["Mg", 0.299, 0.5101, 0.7674], ["O", 0.4424, 0.7887, 0.8794], ["Mg", 0.6142, 0.522, 0.8156], ["Si", 0.7708, 0.7918, 0.6453], ["O", 0.5259, 0.4461, 0.6651], ["Si", 0.0443, 0.4012, 0.5788], ["Si", 0.7373, 0.9975, 0.5809], ["O", 0.3369, 0.7624, 0.8034], ["O", 0.3331, 0.9431, 0.6378], ["Si", 0.6224, 0.6544, 0.5787], ["O", 0.3073, 0.0695, 0.8065], ["O", 0.8128, 0.1043, 0.6053], ["O", 0.1093, 0.9034, 0.6142], ["O", 0.8879, 0.3802, 0.9828], ["O", 0.2714, 0.2864, 0.4865], ["O", 0.491, 0.6751, 0.9579], ["Mg", 0.0924, 0.7709, 0.7417], ["O", 0.0028, 0.4757, 0.622], ["O", 0.7537, 0.3352, 0.6186], ["Si", 0.8662, 0.2367, 0.6167], ["O", 0.229, 0.889, 0.8732], ["O", 0.9252, 0.7271, 0.5254], ["O", 0.9551, 0.7482, 0.8492], ["O", 0.9647, 0.2732, 0.5795], ["Si", 0.2417, 0.3829, 0.9185], ["O", 0.0866, 0.8972, 0.7948], ["O", 0.7234, 0.3699, 0.8165], ["O", 0.439, 0.5033, 0.8133], ["O", 0.0082, 0.774, 0.9472], ["Si", 0.0781, 0.2402, 0.6808], ["Mg", 0.8662, 0.0354, 0.8882], ["Si", 0.1298, 0.1336, 0.9303], ["O", 0.8782, 0.5089, 0.7384], ["Mg", 0.295, 0.2701, 0.7039], ["O", 0.0427, 0.5653, 0.4738], ["O", 0.4513, 0.1621, 0.6372], ["O", 0.7745, 0.8075, 0.4716], ["Mg", 0.5949, 0.1411, 0.5048], ["O", 0.4029, 0.8641, 0.4554], ["O", 0.0829, 0.163, 0.7279], ["O", 0.4234, 0.0617, 0.4948]]}, "definitions": "The barrier for holes is the channel's valence edge less the insulator's, and that for electrons is the insulator's conduction edge less the channel's. By our own rule, the glass's valence edge passes over one filled level for every 20 anions, which in oxides usually puts it 0.2 to 0.7 eV under the highest, and with nitrogen can put it further. Its conduction edge passes over up to as many empty levels that are spread over fewer than ten atoms.", "run_times": ["r²SCAN and HSE06 on the channel's crystal in our DFT code (8 atoms): 26 s on 16 vCPUs (Intel Xeon).", "melt, quench and vibrations of the glass with PET-MAD, 6 runs (120 atoms): 3,242 to 4,259 s each on 4 vCPUs (AMD EPYC).", "r²SCAN relaxation of the glass in our DFT code, 6 runs (120 atoms): 161 to 710 s each on 16 vCPUs (Intel Xeon).", "levels of the glass in our DFT code, once with HSE06 and twice with dielectric-dependent PBE0, 6 runs (120 atoms): 285 to 844 s each on 16 vCPUs (AMD EPYC, Intel Xeon).", "melt and quench of the insulator on the channel with PET-MAD, 10 runs (239 atoms): 535 to 1,607 s each on 16 vCPUs (AMD EPYC, Intel Xeon).", "r²SCAN relaxation of the stack in our DFT code, 10 runs (239 atoms): 102 to 289 s each on 16 vCPUs (AMD EPYC, Intel Xeon)."]}